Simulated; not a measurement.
{"molecule": "CuMe2", "what": "The cross section and rate for the ionisation of dimethylcopper by electrons, with its polarisability, in the gas", "formula": "C2H6Cu", "ligands": {"Me": "methyl"}, "about": "Each species is calculated as one molecule in vacuum, in its lowest form found. Molecules are chosen to fill series, and some have never been made.", "series": ["The ions of MMe2, in the gas", "The ions of CuX2, in the gas"], "method": {"structure": "The lowest form found of the neutral, a doublet, from starts that the learned potential OrbMol-v2 proposed. It was relaxed in ωB97X-D3(BJ), in PySCF.", "cross_section": "The binary-encounter-Bethe (BEB) model of Kim and Rudd (Phys. Rev. A 50, 3954), a formula with no fitted constant, on the binding and kinetic energies of Hartree–Fock orbitals from PySCF 2.15.1. Those are in def2-TZVP. The level with the largest share (72%) of the orbital that ωB97X-D3(BJ)'s ion lacks is moved to ωB97M-V's vertical ionisation energy, as is any that lies above that, and the others keep Hartree–Fock's energies, which are often too deep. The rates depend strongly on those levels, so they're rougher than the peak. It's the total over all the ions that a collision gives, but leaves out excitation followed by autoionisation. Orbitals of like energies are listed together. Atoms beyond Ne have that basis uncontracted, and SBKJC core potentials, after Huo and Kim (Chem. Phys. Lett. 319, 576). Ionisation from those cores is left out.", "on_G₀W₀'s_levels": "The same sum, on ωB97X-D3(BJ)'s orbitals in that basis, with their binding energies from PySCF's G₀W₀ (density-fitted, by analytic continuation), and with no level moved. Each estimates a band of the photoelectron spectrum, without spin–orbit coupling, though beyond about 20 eV a real band often breaks up into satellites. Levels that DFT puts deeper than 40 eV only keep DFT's energies, and are marked so. A level's make-up is Löwdin's, in the free atoms' orbitals. Each spin has levels of its own, which only roughly stand for the ion's multiplets.", "dipole_and_polarisability": "ωB97M-V without its VV10 term, in PySCF, with all electrons in x2c-TZVPPall and diffuse functions. The polarisability is the electronic part alone, from the dipole in small static fields."}, "checks_against_measurements": ["On 1 measured peak cross section of a transition metal's compound, BEB on Hartree–Fock's levels is off by 0.30 Å² (2.0%), but that is too few to judge. BEB on G₀W₀'s levels is off by 9.7%.", "The rates, and the cross sections away from the peak, aren't checked.", "On 23 measured first photoelectron bands of transition metals' compounds (mostly closed shells), G₀W₀ is off by a mean of 0.25 eV (2.6%) and at most 0.7 eV, which passes the limit of 5% that was set beforehand. Their deeper levels aren't checked.", "On 16 measured polarisabilities (of hydrides, halides, three metallocenes and OsO4), ωB97M-V is off by a mean of 0.31 Å³ (3.6%), which passes the limit of 6% that was set beforehand, as do its trends. It had no case like this one, so this counts as unchecked."], "doubts": ["Some of these results are doubtful; see the notes after them."], "vertical_ionisation_energy_eV": {"ωB97M-V": 8.52, "PBE0-D3(BJ)": 8.45, "r²SCAN-D4": 8.32, "B2GP-PLYP-D3(BJ)": 7.89, "CCSD(T)": 8.3}, "Hartree–Fock_orbitals_[binding_eV,kinetic_eV,electrons]": [[8.9, 35.5, 1, "moved to the ionisation energy"], [9.8, 42.3, 1], [11.1, 31.8, 2], [14.0, 34.5, 1], [14.0, 39.9, 1], [14.2, 28.3, 6], [17.6, 255.1, 1], [18.3, 259.7, 2], [19.1, 261.3, 1], [19.6, 264.7, 3], [20.2, 261.7, 1], [21.6, 253.8, 1], [24.2, 33.7, 1], [24.3, 51.6, 1], [24.5, 39.3, 2], [95.5, 138.3, 3], [97.6, 138.7, 1], [99.9, 139.7, 2], [144.8, 72.6, 1], [147.9, 73.1, 1], [304.0, 435.9, 4]], "BEB_cross_section_Å²": {"10 eV": 0.151, "12 eV": 0.541, "15 eV": 1.43, "20 eV": 3.48, "30 eV": 6.36, "50 eV": 8.73, "70 eV": 9.27, "100 eV": 9.09, "200 eV": 7.47, "500 eV": 4.64, "1000 eV": 2.92}, "its_peak": {"eV": 76, "Å²": 9.29}, "BEB_rate_coefficient_for_Maxwellian_electrons_m³_per_s": {"kT = 2 eV": {"value": 2.9e-16, "with_the_methods'_highest_and_lowest_ionisation_energies": [2.9e-16, 3.7e-16]}, "kT = 3 eV": {"value": 2.1e-15, "with_the_methods'_highest_and_lowest_ionisation_energies": [2.1e-15, 2.4e-15]}, "kT = 5 eV": {"value": 1.3e-14, "with_the_methods'_highest_and_lowest_ionisation_energies": [1.3e-14, 1.4e-14]}, "kT = 10 eV": {"value": 6.5e-14, "with_the_methods'_highest_and_lowest_ionisation_energies": [6.5e-14, 6.7e-14]}}, "on_G₀W₀'s_levels": {"G₀W₀_levels_[binding_eV,kinetic_eV,electrons,make-up]": [[8.5, 66.8, 1, "79% C 2p"], [9.2, 65.4, 1, "54% C 2p, 25% Cu 4s"], [9.9, 108.9, 1, "45% C 2p, 32% Cu 3d"], [10.1, 155.9, 1, "59% Cu 3d, 36% C 2p"], [10.6, 245.4, 2, "90% Cu 3d"], [10.9, 241.7, 2, "89% Cu 3d"], [11.1, 255.1, 2, "94% Cu 3d"], [11.3, 187.4, 1, "68% Cu 3d, 22% C 2p"], [12.1, 141.0, 1, "50% Cu 3d, 38% C 2p"], [12.1, 168.7, 1, "58% Cu 3d, 27% C 2p"], [13.7, 30.0, 1, "57% C 2p, 38% H 1s"], [13.7, 89.5, 1, "43% C 2p, 29% Cu 3d"], [13.8, 54.4, 2, "52% C 2p, 32% H 1s"], [13.9, 35.7, 2, "56% C 2p, 36% H 1s"], [14.0, 60.6, 2, "50% C 2p, 30% H 1s"], [21.6, 35.4, 3, "53% C 2s, 42% H 1s"], [21.9, 35.1, 1, "53% C 2s, 39% H 1s"], [80.1, 137.6, 6, "100% Cu 3p", "DFT's"], [124.0, 72.1, 2, "99% Cu 3s", "DFT's"], [278.9, 435.6, 4, "99% C 1s", "DFT's"]], "BEB_cross_section_Å²": {"10 eV": 0.13, "12 eV": 0.528, "15 eV": 1.5, "20 eV": 3.47, "30 eV": 6.37, "50 eV": 9.0, "70 eV": 9.84, "100 eV": 10.0, "200 eV": 8.76, "500 eV": 5.74, "1000 eV": 3.68}, "its_peak": {"eV": 92, "Å²": 10.0}, "BEB_rate_coefficient_for_Maxwellian_electrons_m³_per_s": {"kT = 2 eV": 2.9e-16, "kT = 3 eV": 2.1e-15, "kT = 5 eV": 1.3e-14, "kT = 10 eV": 6.6e-14}, "agreement": "Its first level, at 8.51 eV, is within 1% of ωB97M-V's vertical ionisation energy. Its peak is 8% above that on Hartree–Fock's levels, and its rate at kT = 3 eV is within 1% of theirs."}, "in_ωB97M-V": {"dipole_moment_D": 1.15, "mean_polarisability_Å³": 9.8}, "atoms_in_ωB97X-D3(BJ)_Å": "Cu 0.000 0.000 0.000; C -0.090 1.882 -0.454; H 0.514 2.451 0.254; H -1.129 2.209 -0.424; H 0.314 1.982 -1.467; C -0.533 -0.906 1.629; H 0.053 -0.519 2.462; H -0.329 -1.972 1.479; H -1.598 -0.743 1.797", "notes_on_the_results": {"doubts": ["In ωB97M-V, CuMe2⁺ at the neutral's structure is a mixture of spins (⟨S²⟩ is 0.38, against 0.00 for a pure singlet), and no energy is corrected for that."]}, "run_times": ["ωB97X-D3(BJ) relaxations of a neutral species, with its vibrations, and its single points in four functionals and with spin–orbit coupling, and its ions at that structure, its Hartree–Fock orbitals and its dipole in small fields, in PySCF (9 atoms): 549 s on 4 vCPUs (AMD EPYC).", "ωB97X-D3(BJ) single points of a neutral and its cation, with the neutral's Hartree–Fock orbitals and G0W0 levels, in PySCF (9 atoms): 71 s on 4 vCPUs (Intel Xeon)."]}